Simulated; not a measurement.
{"formula": "K2NdPmTe4", "space_group": "P2/m", "property": "orbital make-up of the electronic states", "method": {"name": "r²SCAN+rVV10, with Löwdin's projections of the states", "program": "our DFT code", "known_error": "In our tests on 61 crystals, our DFT code and VASP agreed within 0.05 eV on a centre and 1 point on a share nine times in ten, but another choice of orbitals often changes a share by 10 to 60% of itself, and typically moves a centre by 0.1 eV, or by 0.3 for an early metal's d and 0.7 for a metal's p."}, "notes": ["Our DFT code projects the states on free atoms' orbitals, made orthogonal by Löwdin's method, and our own script averages over energy, so counts and shares are approximate.", "A shell's centre is the mean energy of the middle 80% of its filled states, over all its element's atoms, and its marks are the means around their 10% and 90% points. Its count includes its share of the bonds, so a formally empty shell has one too.", "Energies are from the valence-band top, and states are counted down to −17 eV. A shell may have gaps between its marks, so its centre is a mean and needn't be a level. Weight in a distant band can pull a mark far out, and the centre too.", "The shares of the highest filled and the lowest empty state are means over any states that are degenerate with them. Those within 0.3 eV can differ, since a flatter band nearby can outweigh that state.", "The rest of the states lies in shells that aren't named, such as most elements' outer s, or in no orbital, as between the atoms. Most metals' empty p shells aren't projected on, so their neighbours' counts and shares take in part of that weight.", "The d shells of Nd and Pm are wide enough to take in part of the neighbours' states, so their weight in the filled states can be too high.", "These states are calculated without spin–orbit coupling, which would split Te 5p.", "The remaining notes are on the crystal's structure and ground state.", "Nd and Pm are calculated as trivalent, with their 4f electrons held in the core, so those moments and levels are left out. Their PAW files are pslibrary's, regenerated with an added f projector that was set by agreement with VASP.", "The gap in r²SCAN+rVV10 is typically 20 to 30% too narrow, by our tests.", "With spin–orbit coupling a gap in r²SCAN+rVV10 is usually too narrow, so it needn't be nearer the real one than the gap without.", "The ground state's values with spin–orbit coupling are our DFT code's without it, plus the changes that VASP finds in r²SCAN, since our DFT code can't add it with our PAW files that hold 4f electrons in the core."], "caution": "The crystal's structure or ground state is in some doubt; see the notes after the results.", "values": {"filled_shells": {"K 3p": {"electrons_per_atom": 6.0, "centre_eV": -13.64, "lower_mark_eV": -13.7, "upper_mark_eV": -13.6}, "Nd 5d": {"electrons_per_atom": 1.9, "centre_eV": null, "lower_mark_eV": null, "upper_mark_eV": -1.1}, "Pm 5d": {"electrons_per_atom": 1.9, "centre_eV": null, "lower_mark_eV": null, "upper_mark_eV": -1.2}, "Te 5s": {"electrons_per_atom": 1.7, "centre_eV": -9.98, "lower_mark_eV": -10.3, "upper_mark_eV": -9.8}, "Te 5p": {"electrons_per_atom": 4.8, "centre_eV": -1.56, "lower_mark_eV": -2.6, "upper_mark_eV": -0.6}}, "shares_within_0.3_eV_of_the_valence_band_top_percent": {"Te 5p": 95, "Nd 5d": 2, "Pm 5d": 2, "the rest": 2}, "shares_within_0.3_eV_of_the_conduction_band_bottom_percent": {"Nd 5d": 41, "Pm 5d": 38, "Te 5p": 8, "the rest": 12}, "shares_of_the_highest_filled_state_percent": {"Te 5p": 99, "the rest": 1}, "shares_of_the_lowest_empty_state_percent": {"Pm 5d": 43, "Nd 5d": 37, "Te 5p": 6, "the rest": 13}}, "structure": {"cell": {"a": 7.914, "b": 4.569, "c": 8.529, "beta": 108.01}, "sites": [["K", "1a", 0, 0, 0], ["K", "1e", 0.5, 0.5, 0], ["Nd", "1f", 0, 0.5, 0.5], ["Pm", "1g", 0.5, 0, 0.5], ["Te", "2m", 0.2408, 0, 0.7182], ["Te", "2n", 0.2623, 0.5, 0.2826]], "relaxed_in": "r²SCAN+rVV10", "starting_structure": "a calculated one from the Alexandria database"}, "ground_state": {"method": "r²SCAN+rVV10", "program": "our DFT code", "energy_above_hull_meV_per_atom": 0, "magnetic_order_without_4f_moments": "none"}, "notes_on_the_results": {"notes": ["Part of Nd 5d lies far down, among the s bands, which pull its lower mark down to −7.9 eV, and can pull its centre too, which comes out at −2.21 eV, so neither is given as a value.", "Part of Pm 5d lies far down, among the s bands, which pull its lower mark down to −8.0 eV, and can pull its centre too, which comes out at −2.21 eV, so neither is given as a value.", "The highest energy at which K 3p holds most of the states is −13.57 eV, and the next band begins 2.95 eV above that.", "The remaining notes are on the crystal's structure and ground state.", "The ground state's band edges weren't searched for again with spin–orbit coupling, so its gap with that may be too wide."]}, "run_times": {"this_property": ["Our DFT code, r²SCAN+rVV10 single point with density of states (8 atoms, 72 k-points, 672-point k-mesh for the density of states): 50 s on 16 vCPUs (Intel Xeon)."]}}